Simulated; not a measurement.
{"formula": "ZnSeO3", "space_group": "Pnma", "property": "point defect", "of": {"defect": "S on O's site", "site": ["O", "8d", 0.1878, 0.0777, 0.3679]}, "method": {"name": "HSE06 supercell at one k-point, with the atoms held where r²SCAN left them after a search in PBEsol, and corrected for its size", "program": "VASP 6.6.1, with our DFT code for the band gap and the permittivities, our DFT code for the search for higher spins, and pydefect 0.10.1 for the correction"}, "notes": ["No charge more positive than +4 was calculated, though it may reach one, so a level may be missing. An electron that might trap itself beside it wasn't sought. Only the nearest neighbours are listed, so longer bonds may be left out.", "The remaining notes are on the crystal's structure and ground state.", "A real form can lie above another if it is made at high pressure or temperature. DFT can also misrank two forms, as r²SCAN puts rutile above anatase, and hcp Co above bcc.", "The gap in r²SCAN is typically 20 to 30% too narrow, by our tests."], "caution": "Some of these results are doubtful; see the notes after them.", "values": {"host_band_gap_eV": 5.18, "stable_charges": [4, 3, 2, 0, -4], "further_charges_may_be_stable": true, "transition_levels": [{"charges": "+4/+3", "above_valence_band_eV": null, "below_conduction_band_eV": null}, {"charges": "+3/+2", "above_valence_band_eV": 0.66, "below_conduction_band_eV": 4.51}, {"charges": "+2/0", "above_valence_band_eV": 1.35, "below_conduction_band_eV": 3.83}, {"charges": "0/-4", "above_valence_band_eV": 4.02, "below_conduction_band_eV": 1.16}]}, "structure": {"cell": {"a": 5.929, "b": 7.661, "c": 5.046}, "sites": [["Zn", "4a", 0, 0, 0], ["Se", "4c", 0.0271, 0.25, 0.484], ["O", "4c", 0.0743, 0.25, 0.8203], ["O", "8d", 0.1878, 0.0777, 0.3679]], "relaxed_in": "r²SCAN", "starting_structure": "a calculated one from the Materials Project"}, "ground_state": {"method": "r²SCAN", "program": "our DFT code", "energy_above_hull_meV_per_atom": 44, "magnetic_order": "none"}, "notes_on_the_results": {"notes": ["Charges from +4 to −4 were calculated, in a supercell of 80 atoms whose images lie 10.1 Å apart. There, at one mean-value k-point, away from Γ, VASP relaxed 34 defect structures with PBEsol, and then, with r²SCAN, the best at each charge that the defect held. A relaxation stops, often at its first step in the second functional, once it is predicted to gain under 4 meV more in the first or 8 meV in the second, and that gain is counted. One that runs out of steps may have up to 50 meV left. The size correction (after Kumagai and Oba) uses a static permittivity of 10 to 21 by axis. Of two sites it is on the one that is lowest at a charge of 0, by 0.08 eV in PBEsol. Its other charges were started only there, and on another site its levels may differ.", "VASP then ran HSE06 on nine of the defect's structures and on the perfect cell, with the atoms held. Those are the states that were stable in r²SCAN or might become so, and the hybrid hasn't tested any other charge. The valence-band top is the perfect cell's highest level, moved by r²SCAN's step from its k-point to the true top, and the gap of 5.2 eV is HSE06's by our DFT code.", "As the Fermi level rises through the gap, the defect's charge goes from +4 to +3, then +2, then 0, then −4. (+3/+2) lies 0.66 eV above the valence-band top and 4.51 eV below the conduction-band bottom. (+2/0) lies 1.35 eV above the valence-band top and 3.83 eV below the conduction-band bottom. It takes more than one electron at once (negative U), and there the charge +1 lies 0.52 eV higher. (0/−4) lies 4.02 eV above the valence-band top and 1.16 eV below the conduction-band bottom. It takes more than one electron at once (negative U), and there the charge −1 lies 0.25 eV higher, −2 lies 0.48 eV higher and −3 lies 0.39 eV higher.", "At a charge of 0, it has 1 Se at 2.15 Å and 2 Zn at 2.30 Å, where O had 1 Se at 1.73 Å and 2 Zn at 2.06 to 2.25 Å. At a charge of +2, it has 1 O at 1.65 Å, where O had 1 Se at 1.73 Å and 1 Zn at 2.06 Å (of which 1 Zn is now 2.50 Å away and 1 Se is now 2.29 Å away), and lies 0.5 Å off the site, and one O atom has moved 0.8 Å towards the defect's site. At a charge of +3, with one unpaired electron and 53% of the atoms' spin on one S and one O, it has 1 O at 1.58 Å, where O had 1 Se at 1.73 Å and 1 Zn at 2.06 Å (of which 1 Zn is now 2.54 Å away and 1 Se is now 2.46 Å away), and lies 0.6 Å off the site, and one O atom has moved 0.8 Å towards the defect's site. At a charge of −4, it has 2 Se at 2.16 to 2.52 Å and 2 Zn at 2.25 to 2.32 Å, where O had 1 Se at 1.73 Å and 2 Zn at 2.06 to 2.25 Å, and lies 0.5 Å off the site, and 2 O atoms have moved 1.1 Å away from the defect's site. At a charge of +4, it has 1 O at 1.55 Å, where O had 1 Se at 1.73 Å and 1 Zn at 2.06 Å (of which 1 Zn is now 2.71 Å away and 1 Se is now 2.42 Å away), and lies 0.7 Å off the site, and 2 Se atoms have moved 0.8 to 0.9 Å off their sites.", "Where a closed shell's last filled and first empty orbitals lay close in energy and were at least partly localised, our DFT code relaxed it in r²SCAN both without spin and as a triplet. For the charge of +4, where they lay 0.47 eV apart, the triplet lies 0.06 eV higher than the closed shell. So the spin at +4 is unsure in r²SCAN. Our DFT code then ran HSE06 on both spins, each held at its own structure in r²SCAN. In HSE06 the triplet at +4 is 0.12 eV higher than the closed shell. That is too near for HSE06 to settle the spin. No state with opposed spins and no net moment was sought.", "At a charge of +4, HSE06 leaves a force of 1.1 eV/Å, net of any in the perfect cell, on an atom, so that state might gain up to some tenths of an eV by relaxing.", "In the study in r²SCAN, the last hole at a charge of +4 is bound hardly more deeply, if at all, than one that traps itself in the perfect crystal, which gains 0.47 eV with its self-interaction avoided. So it may belong or pass to the host, and that charge may not be stable. HSE06 often makes so wide a gap too narrow, by a few tenths of an eV or, in the widest, by over 2 eV, so levels may lie further from one edge or both than is given, and one just inside the true gap may be missed.", "With two or more holes, this defect may have a lower structure than the search found, since the atoms around it can then bond or move in more ways than were tried. So the values that this is likeliest to change aren't given, and the others are for the structures that were found.", "The remaining notes are on the crystal's structure and ground state.", "The crystal lies 44 meV per atom above another structure of this formula, a measured one (COD 9017370) in space group Pbca."], "on_the_method": {"known_error": "This sort of defect wasn't checked systematically, but donors' levels deeper than 0.1 eV were 0.3 eV from measured ones on average, and anion vacancies' 0.5 eV."}}, "run_times": {"this_property": ["Our DFT code, r²SCAN single point (20 atoms, 54 k-points): 9 s on 4 vCPUs (Intel Xeon 6975P-C).", "Our DFT code, HSE06 single point with band energies (20 atoms, 24 k-points, bands at 3 k-points): 77 s on 16 vCPUs (Intel Xeon).", "Our DFT code, r²SCAN single point with band energies (20 atoms, 96 k-points, bands at 4 k-points): 12 s on 4 vCPUs (Intel Xeon).", "Our DFT code, r²SCAN DFPT Γ-point phonons, permittivity and Born charges with their ground state (20 atoms, 54 k-points, further k-points of its own for the field's response): 56 s on 16 vCPUs (AMD EPYC).", "pydefect, finite-size charge corrections, 48 runs: 2 to 3 s each on 4 vCPUs (AMD EPYC), summing to 1.8 min.", "Our DFT code, r²SCAN relaxation of a supercell's atoms, to compare its spins, 2 runs (80 atoms, 1 k-point): 3.9 min (4 steps) and 6.6 min (spin-polarised, 6 steps) on 4 vCPUs (Intel Xeon).", "Our DFT code, HSE06 single point of a supercell, to compare its spins, 2 runs (80 atoms, 1 k-point): 3.5 min and 6.6 min (spin-polarised) on 4 vCPUs (Intel Xeon).", "Its runs, timed or not, include those on the perfect crystal, and the semilocal search for the defect's structures."]}}